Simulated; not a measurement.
{"formula": "La2AuAl6Ge4", "space_group": "R-3m", "property": "optical response and colour of a metal", "method": {"name": "r²SCAN", "program": "dft", "known_error": "In our tests on 21 metals, its reflectance near 633 nm missed the measured one by 4 percentage points in the median, but by 19 to 28 in copper, TiN and AuAl₂, and in an earlier test by 38 in VN."}, "notes": ["The spectrum is that of independent particles, without local fields or spin–orbit coupling. The free electrons' damping isn't calculated, but taken as 0.1 eV. The transitions between bands are smeared by 0.1 eV, and their lifetimes, which would smooth peaks and dips, are left out.", "A reflectance is a flat surface's at normal incidence, and the colour is that of its mirror reflection in daylight. They and ε are means over polarisations. The film is free-standing and has that mean ε, and the sunlight is AM1.5G. The sphere is far smaller than the wavelength, and a value for a range is a mean over photon energy.", "r²SCAN misplaces the f levels of La, so the transitions from or to them are unreliable.", "The lowest plasmon is taken as the first energy at which ε₁ rises through zero with an ε₂ under 2, or under 5 if that zero is sharp. The strongest peak of energy loss can lie far higher. Over 8 eV ε₁ often grazes zero, so the plasmon can be many eV wide, and another zero could have counted. Its energy hasn't been tested against measurement."], "structure": {"cell": {"a": 4.259, "c": 53.244}, "sites": [["La", "6c", 0, 0, 0.4329], ["Au", "3a", 0, 0, 0], ["Al", "6c", 0, 0, 0.0485], ["Al", "6c", 0, 0, 0.1845], ["Al", "6c", 0, 0, 0.3188], ["Ge", "6c", 0, 0, 0.1362], ["Ge", "6c", 0, 0, 0.2693]], "relaxed_in": "r²SCAN", "starting_structure": "a guess, made by putting other elements into another crystal's structure, and relaxing or resizing it with learned potentials"}, "values": {"unscreened_plasma_energy_of_free_electrons_eV": 3.63, "least_unscreened_plasma_energy_over_polarisations_eV": 1.48, "polarisation_of_plasmon_and_onset": "across c", "lowest_plasmon_eV": 14.49, "interband_onset_eV": null, "reflectance_percent": {"450 nm": 48, "550 nm": 46, "633 nm": 47, "650 nm": 48}, "permittivity_at_633_nm": {"ε1": 8.9, "ε2": 18}, "interband_ε2": {"0.5 eV": 13, "0.75 eV": 21, "1 eV": 16, "1.25 eV": 11, "1.5 eV": 12, "2 eV": 18, "3 eV": 17, "5 eV": 9.8}, "colour_CIELAB": {"L*": 74, "a*": 1, "b*": -1, "C*": 2}, "sunlight_absorbed_by_an_opaque_piece_percent": 52, "daylight_through_a_10_nm_film_percent": 25, "width_of_hyperbolic_range_eV": 0.23, "absorption_of_a_small_sphere_in_water_um2_per_um3": {"400 to 700 nm": 11, "700 to 1350 nm": 5.9}, "mean_interband_ε2_from_800_to_2500_nm": 15}, "ground_state": {"method": "r²SCAN", "program": "dft", "energy_above_hull_meV_per_atom": 0, "magnetic_order": "none"}, "notes_on_the_results": {"notes": ["The free electrons' plasma energy is 3.63 eV (4.3 across c and 1.5 along c). The plasmon is given for light polarised across c, where the crystal conducts best. That polarisation's ε₁ first rises through zero at 1.06 eV, but with an ε₂ of 11 that is too damped to count as a plasmon. The lowest zero that is sharp, or has little loss, is the plasmon at 14.49 eV.", "Up to 8 eV, the mean ε₂ of the transitions between bands has local peaks of 21 at 0.8 eV and 20 at 3.8 eV. For light polarised across c, the ε₂ of the transitions between bands is already over 1 at 0.3 eV, the lowest energy that is looked at, so no onset is given. A clear window, in which it stays under 1 just above the plasmon, is looked for only where the plasmon lies under 5 eV.", "Between 0.5 and 5 eV, a small sphere of it in water absorbs with its most prominent peak at 1.06 eV, where its cross-section for each volume is 7.3 μm² per μm³ and ε is 0.04 + 11i for the polarisation that absorbs most. By 5 eV that cross-section has risen further, to 49. The sphere's plasmon needs ε₁ near −3.5 and a small ε₂.", "From 0.44 eV to 0.67 eV the crystal is hyperbolic: ε₁ is negative for one polarisation and positive for another, and in both larger in size than ε₂. The loss matters least at 0.50 eV, where ε is −51 + 28i across c and 23 + 12i along c. Its lower end is set by the positive ε₁, and just beyond it ε is 14 + 15i along c. Its upper end is set by the negative ε₁, and just beyond it ε is −21 + 22i across c."]}, "run_times": {"this_property": ["r²SCAN single point with independent-particle optics (13 atoms, 200 k-points, 163 bands, k·p interpolation between the k-points): 99 s on 4 vCPUs (AMD EPYC)."]}}